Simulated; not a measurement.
{"what": "Modifying a surface, as before an etch: added HF, on β-Si₃N₄(10-10) with 4.5 NH₂ and 4.5 NH per nm²", "coverage": "4 HF molecules in the cell, which is 3.0 per nm², or 2/3 for each (1×1) cell of the unreconstructed face", "series": "The coverage changes, through 1, 2, 4, 6 and 8 in the cell.", "method": "Plane-wave PAW DFT in our DFT code, with a smooth cutoff centred on 570 eV, a Γ-centred 2×2 mesh, a dipole correction, and Gaussian smearing of 0.02 eV, extrapolated to zero. Slabs and gases were relaxed in r²SCAN+rVV10. RPBE, rev-vdW-DF2 and HSE06 are single points on the r²SCAN+rVV10 structures and lattice, and of those only rev-vdW-DF2 has dispersion. The cell keeps the untreated lattice, so a modified layer can be strained. Energies have no zero-point, thermal or spin–orbit terms, and none is a barrier. Each slab's energy had a search for lower electronic states, spin-polarised ones included (a lighter one in HSE06). Each gas is the lowest of a few shapes, in each functional's own lowest spin, which needn't be the measured ground state.", "starting_surface": "H₃₀N₅₄Si₃₆, over 132.4 Å². The slab was cut from the bulk crystal, with six planes of Si. Its lowest layers are held at the bulk's places, and their cut bonds are capped with H. Its top was annealed with the learned potential PET-MAD-S 1.6, and r²SCAN+rVV10 then chose among several forms.", "search": "Basin hopping with short anneals, on the learned potentials PET-MAD-XS and PET-MAD-S (1.6), which have no spin, tried 8,140 structures, with the added atoms on the surface, in its bonds and beneath it. The lowest structures at a neighbouring coverage (after a further search) and with other added elements were also tried here, first on a learned potential. The structure shown was missed by this coverage's own search, and found by a further search from a neighbouring coverage's lowest. The surface's own atoms could move, but none was added or lost. A structure didn't count if a molecule had come off (but for a hydride that hydrogen bonds hold), if two like added atoms had bonded, if one lay among the held atoms, or if it stood over 6 Å above the starting top. DFT calculated 18 of them and relaxed 10, with PET-MAD-S choosing the optimiser's steps. The lowest in this cell needn't be the real surface's form, nor one that it can reach.", "known_errors": "This surface's values haven't been checked against measurements. On elemental metals, r²SCAN+rVV10 overbound 14 measured adatoms by a mean 12% of their bonds (0.41 eV), and RPBE erred by 5%. Against nine measured enthalpies of reactions among main-group gases, the bare electronic energies were off by a mean 2% (0.16 eV) in r²SCAN+rVV10, 8% in RPBE, 5% in rev-vdW-DF2 and 2% in HSE06. Against four of tungsten's fluorides, which also lack spin–orbit coupling, r²SCAN+rVV10 overbound by a mean 7% (0.9 eV). Removal energies haven't been checked against measurements, and aren't etch rates. They can jump by several eV between coverages, with how well the hole heals. Of about 1,600 whose remaining atoms another calculation also reached, a fifth were over 10% lower with the rest in its lowest known form. RPBE's removal energies can be far below the others'. In one test each on Si, TiN and HfO₂, relaxing the slabs in RPBE at its own volume raised them by 1, 5 and 19% (up to 0.65 eV), which closed under a fifth of that difference. A second search, twice as hard and from another seed, ended over 0.05 eV a cell above or below the first in 3 of 78 plain overlayers, and in 33 of 76 rebuilt layers. Those 33 differed by a median 3% of the mean reaction energy (0.04 eV), and four by over 10%. On the same structures and one k-point, VASP differed from our DFT code by a mean 0.7% in both 173 reaction energies (0.01 eV) and 100 removal energies (0.03 eV).", "lowest_structure_in_r²SCAN+rVV10": "The added atoms lie on the surface, and break none of its back bonds. Still whole: 0 of the 4 HF. Formed, and still on the surface: 4 NH₃.", "reaction_energies_eV (negative is downhill)": [{"reaction": "HF(g) → HF(surface, split or whole)", "mean_from_the_starting_surface": {"r²SCAN+rVV10": -1.58, "RPBE": -1.26, "rev-vdW-DF2": -1.47, "HSE06": -1.37}, "methods_on_its_sign": "they agree", "mean_from_2_to_4_in_the_cell": {"r²SCAN+rVV10": -1.52, "RPBE": -1.19, "rev-vdW-DF2": -1.41, "HSE06": -1.32}}], "taking_off_an_atom": {"about": "The energy to take one atom of the surface into the gas, alone or with ligands from within 5 Å. PET-MAD-S ranked up to 12 unlike atoms that have enough within that reach, mostly with only their own and the nearest others, and DFT relaxed what the easiest of those left behind. That had no further search, so each value is an upper bound on its reaction's energy in this cell. A lone atom was taken from a modified site. Bonds and moves are net changes, since a like atom can drop into the hole. Only these products were tried.", "from_this_surface": [{"leaves_as": "NH₃(g)", "its_unpaired_electrons_in_r²SCAN+rVV10": 0, "energy_eV": {"r²SCAN+rVV10": 0.5, "RPBE": 0.02, "rev-vdW-DF2": 0.45, "HSE06": 0.24}, "methods_on_the_sign": "too near zero to tell", "its_ligands": "It had 3 of its 3 ligands already.", "atoms_tried": 12, "largest_move_of_the_rest_Å": 0.59}]}, "the_modified_layer": {"about": "All in r²SCAN+rVV10, as means over each group. For the surface's own atoms, two numbers are the values before and after the modification. Bonds are judged by distance. A back bond joins two of the starting surface's atoms, other than H and terminal groups, and counts as broken once it's 25% longer or another atom has gone into it. ICOHP (more negative for a stronger covalent bond, and not a bond energy) and the bond order ICOBI come from our DFT code's own, still provisional projection, and compare only between bonds of the same elements. Bader's charges are left out where their basins are in doubt. Löwdin's depend on the projection, and show only trends.", "added_atoms": [{"atoms": "4 F, bonded to 1 Si", "height_over_those_Å": 1.6, "Bader_charge_e": -0.88, "Löwdin_charge_e": -0.5, "F–Si": {"length_Å": 1.612, "ICOHP_eV": -8.34, "ICOBI": 0.61}}, {"atoms": "4 H, bonded to 1 N", "height_over_those_Å": -0.2, "Bader_charge_e": 0.4, "Löwdin_charge_e": 0.31, "H–N": {"length_Å": 1.019, "ICOHP_eV": -9.14, "ICOBI": 0.87}}], "lowest_and_highest_added_atom_over_the_starting_top_Å": [-0.71, 0.1], "mean_distance_to_the_nearest_like_added_atom_Å": {"F": 2.89, "H": 3.0}, "the_surface's_atoms": [{"atoms": "4 N, bonded to 1 H of the added atoms", "rise_Å": 0.6, "Bader_charge_e": [-1.57, -1.13], "change_of_Löwdin_charge_e": 0.09}, {"atoms": "4 Si, bonded to 1 F of the added atoms", "rise_Å": -0.08, "Bader_charge_e": [3.21, 3.26], "change_of_Löwdin_charge_e": 0.13, "back_bonds_an_atom": {"before": 3.0, "kept": 3.0}, "kept_back_bonds": {"to": "N", "length_Å": [1.733, 1.711], "ICOHP_eV": [-8.15, -8.55], "ICOBI": [0.793, 0.827]}}], "broken_back_bonds_in_the_cell": 0, "held_by_hydrogen_bonds_alone": {"NH₃": 4}}, "levels_eV": {"about": "The edges are the highest filled and lowest empty levels on the mesh, from the vacuum over the top face. The whole slab's are often states of its untreated back, so the upper half's take only levels with a third or more of their weight above about the starting slab's middle, and can jump by 1 eV or more as a level crosses that share. They are a thin slab's, which may be surface states, and aren't the bulk's ionisation energy or electron affinity.", "edges": {"r²SCAN+rVV10": {"before": {"whole_slab": [-4.79, -0.71], "upper_half": [-4.79, -0.71]}, "after": {"whole_slab": [-4.85, -0.59], "upper_half": [-4.85, -0.59]}}, "HSE06": {"before": {"whole_slab": [-5.43, -0.76], "upper_half": [-5.43, -0.76]}, "after": {"whole_slab": [-5.54, -0.68], "upper_half": [-5.54, -0.68]}}}, "rise_of_the_vacuum_level_over_the_held_atoms'_potential": {"r²SCAN+rVV10": 0.27, "RPBE": 0.26, "rev-vdW-DF2": 0.24, "HSE06": 0.31}}, "other_structures": {"others_that_r²SCAN+rVV10_relaxed_to_within_0.01_to_0.2_eV_a_cell": 7, "some_with_other_sites_or_bonds (which needn't be the next lowest)": [{"r²SCAN+rVV10_energy_above_this_one_eV_a_cell": 0.85, "added_atoms": "4 F bonded to 1 Si; 4 H bonded to 1 N. Broken bonds of the surface's own: 1."}]}, "structure": {"about": "Relaxed in r²SCAN+rVV10, in Cartesian Å, and without its 60 deepest atoms.", "cell": [[11.558, 0.0, 0.0], [-1.572, 11.451, 0.0], [0.0, 0.0, 29.0]], "added": ["H 1.09 4.11 11.18", "H 3.51 11.17 11.08", "H 3.46 2.35 11.04", "H 6.16 9.81 10.53", "F -0.95 10.99 10.38", "F 7.78 3.37 10.38", "F 5.60 5.27 10.37", "F 1.21 9.09 10.37"], "others": ["H 3.18 3.42 12.23", "H 4.29 0.60 12.19", "H 5.62 10.04 12.05", "H -0.18 4.86 11.91", "N 4.23 0.27 11.24", "N 3.19 3.32 11.22", "H 1.88 11.07 11.20", "N 5.33 9.92 11.09", "N 0.10 4.35 11.08", "H -0.41 3.47 11.07", "H 9.21 1.80 11.06", "H 10.56 0.82 11.05", "H 2.66 7.56 11.05", "H 3.97 6.54 11.04", "H 4.83 9.03 11.04", "H 3.97 3.89 10.89", "N 10.08 1.57 10.59", "N 3.53 7.32 10.58", "H -0.13 4.98 9.29", "H 4.23 1.15 9.28", "H 2.01 3.17 9.28", "H 4.81 10.78 9.28", "H 9.49 6.70 9.15", "H 7.45 8.52 9.04", "Si 10.08 1.59 8.87", "Si 3.52 7.32 8.86", "Si 7.88 3.48 8.78", "Si -0.87 11.12 8.78", "Si 5.70 5.40 8.76", "Si 1.32 9.21 8.76", "N 0.15 1.23 8.37", "N 2.94 8.87 8.36", "N 9.51 3.14 8.36", "N 5.14 6.96 8.36", "N 7.33 5.05 8.36", "N 0.76 10.78 8.35", "N 6.98 9.05 8.32", "N 9.13 7.16 8.32", "N 4.15 1.42 8.30", "N -0.25 5.26 8.30", "N 1.95 3.34 8.28", "N 4.78 10.97 8.28", "N 2.46 6.13 8.16", "N 9.63 9.93 8.15", "N 4.64 4.21 8.15", "N 9.03 0.41 8.15", "N 6.82 2.30 8.15", "N 0.26 8.02 8.15", "Si 5.18 2.62 7.68", "Si 0.81 6.43 7.68", "Si 2.99 4.55 7.68", "Si 7.38 0.72 7.67", "Si 7.99 10.28 7.67", "Si 10.18 8.35 7.67", "Si 10.43 4.18 7.31", "Si 6.05 8.01 7.31", "Si 1.05 2.28 7.31", "Si 3.86 9.92 7.31", "Si 3.25 0.38 7.30", "Si 8.24 6.09 7.30"]}, "run_times": ["r²SCAN+rVV10 relaxation of the starting surface in our DFT code, with other functionals' single points (120 atoms): 302 s on 16 vCPUs (AMD EPYC).", "r²SCAN+rVV10 relaxations of a gas in our DFT code, with other functionals' single points, 2 runs (2 to 4 atoms): 56 to 1,851 s each on 8 vCPUs (AMD EPYC).", "relaxations with the treatment undone, on the learned potential PET-MAD-S (1.6): 32 s on 16 vCPUs (AMD EPYC 9755).", "HSE06 single points in our DFT code, from r²SCAN+rVV10's states, 2 runs (120 to 128 atoms): 30 to 50 s each on one H100.", "basin hopping on the learned potentials PET-MAD-XS and PET-MAD-S (1.6), 4 runs (128 atoms): 1,561 to 3,670 s each on 16 vCPUs (AMD EPYC, Intel Xeon).", "r²SCAN+rVV10 relaxations of a coverage's candidates in our DFT code, with other functionals' single points, 2 runs (128 atoms): 790 to 2,139 s each on 16 vCPUs (AMD EPYC, AMD EPYC 9755).", "relaxations with a learned potential, and not DFT, 2 runs (128 atoms): 3 to 4 s each on one shared H100.", "r²SCAN+rVV10 relaxations of the surfaces that products leave behind, in our DFT code, with other functionals' single points (124 atoms): 661 s on 16 vCPUs (AMD EPYC 9755)."]}